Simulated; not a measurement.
{"formula": "Sc2O3", "space_group": "C2/m", "property": "surface energy and band edges", "of": {"face": "(1 0 0)", "termination": "half a plane of O, with ScO at 0.42 Å beneath it as cut"}, "method": {"name": "r²SCAN on a slab, with HSE06 for the band edges that are marked so", "program": "dft", "known_error": "In our tests on ten faces, ionisation energies were on average 0.4 eV off in HSE06 and 0.8 in r²SCAN, and up to 1.1 and 1.7 too low (MgO), and seven faces' affinities 0.3 and 0.4 eV off on average, and up to 0.9 and 1.2; the surface energy is untested."}, "notes": ["The band edges are the crystal's own, and leave out the face's states in the gap.", "The cut leaves half of one plane on each side, and a face that ends in a whole plane can have very different values.", "The cut breaks 27.4 Sc–O (2.08 to 2.57 Å) bonds per nm², for the two new faces together.", "The slab is bare and stoichiometric. A learned potential (PET-OMat) chose its cut and starting positions, from which r²SCAN relaxed it, with its middle held. A reconstruction may have been missed.", "The remaining notes are on the crystal's structure and ground state.", "The gap in r²SCAN is typically 20 to 30% too narrow, by our tests."], "caution": "Some of these results are doubtful; see the notes after them.", "structure": {"cell": {"a": 13.244, "b": 3.192, "c": 7.995, "beta": 100.61}, "sites": [["Sc", "4i", 0.1358, 0, 0.4867], ["Sc", "4i", 0.1917, 0, 0.1365], ["Sc", "4i", 0.4689, 0, 0.184], ["O", "2a", 0, 0, 0], ["O", "4i", 0.033, 0, 0.6586], ["O", "4i", 0.2907, 0, 0.3785], ["O", "4i", 0.3263, 0, 0.0349], ["O", "4i", 0.3741, 0, 0.7206]], "relaxed_in": "r²SCAN", "starting_structure": "a calculated one from the Open Quantum Materials Database", "slab": {"atoms": 90, "thickness_A": 19.5, "surface_cell": {"a": 6.38, "b": 7.99, "gamma": 90.0}}}, "values": {"surface_energy_J_per_m2": 1.2, "ionisation_energy_eV": 7.08, "electron_affinity_eV": 3.03, "ionisation_energy_hse06_eV": 7.81, "electron_affinity_hse06_eV": 2.58, "gap_at_face_eV": 3.82, "filled_surface_states_above_valence_top_eV": 0.23, "tensile_surface_stress_averaged_over_directions_N_per_m": -0.5, "outer_atoms_move_out_from_slab_middle_A": {"O": -0.26}}, "ground_state": {"method": "r²SCAN", "program": "dft", "energy_above_hull_meV_per_atom": 66, "magnetic_order": "none"}, "notes_on_the_results": {"notes": ["Relaxing forms new Sc–O bonds of 2.21 Å in place of severed ones.", "It moves O atoms by up to 1.0 Å, so the values are of a face that has rearranged, and may no longer end as it was cut.", "The remaining notes are on the crystal's structure and ground state.", "The crystal lies 66 meV per atom above another structure of this formula, a measured one (COD 4501808) in space group Ia-3."]}, "run_times": {"this_property": ["The learned potential PET-OMat, first guess at the structure, which DFT may not use (15 atoms): 14 s on 4 vCPUs (AMD EPYC).", "The learned potential PET-OMat, screening and relaxations of candidate slabs, 3 runs (at most 128 atoms): from 83 s (1 face) to 9.6 min (16 faces) on 16 vCPUs (AMD EPYC), summing to 13 min.", "r²SCAN relaxation in a fixed cell, 6 runs (cell with vacuum): from 13 s (30 atoms, 12 k-points, 5 steps) to 2.0 min (165 atoms, 6 k-points, 6 steps) on 16 vCPUs (AMD EPYC), summing to 4.4 min.", "r²SCAN single point, 5 runs: from 13 s (15 atoms, 105 k-points) to 32 s (60 atoms, 4 k-points, cell with vacuum) on 4 vCPUs (AMD EPYC), summing to 1.8 min.", "r²SCAN single point, 7 runs: from 10 s (30 atoms, 48 k-points) to 63 s (165 atoms, 6 k-points, cell with vacuum) on 16 vCPUs (AMD EPYC), summing to 3.1 min.", "r²SCAN single point with band energies, 3 runs (cell with vacuum): from 29 s (45 atoms, 21 k-points, bands at 25 k-points) to 2.5 min (165 atoms, 6 k-points, bands at 17 k-points) on 16 vCPUs (AMD EPYC), summing to 4.1 min.", "r²SCAN single point with band energies, 2 runs (15 atoms, bands at 1 k-point): 6 s (36 k-points) and 7 s (60 k-points) on 4 vCPUs (AMD EPYC).", "HSE06 single point with band energies (15 atoms, 36 k-points, bands at 4 k-points): 17 s on 16 vCPUs (AMD EPYC).", "HSE06 single point, 3 runs (cell with vacuum): from 4.3 min (30 atoms, 8 k-points) to 37 min (105 atoms, 2 k-points) on 16 vCPUs (AMD EPYC), summing to 60 min.", "Together these used 23 vCPU-hours.", "These runs were for 3 cuts of its faces together."]}}